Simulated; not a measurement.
{"formula": "Al2SbP", "space_group": "P-4m2", "property": "electric field gradients and quadrupole couplings", "method": {"name": "r²SCAN+rVV10", "program": "dft", "known_error": "In our tests on 74 crystals, 83 quadrupole couplings of various elements lay typically 10% from the measured ones, and within 25% four times in five, though small ones can be far off."}, "notes": ["The gradients are for atoms at rest. Vzz is the tensor's principal value of largest size. A coupling is the size of eQVzz/h, for the isotope's tabulated quadrupole moment Q (Stone, IAEA, INDC(NDS)-0833, 2021).", "Spin–orbit coupling is left out, which can move the gradients at and beside Sb. In our tests it moved some heavy elements' by next to nothing, and Bi's in Bi₂Se₃ by over half.", "The remaining notes are on the crystal's structure and ground state.", "Without spin–orbit coupling, a narrow gap in r²SCAN+rVV10 of a compound of Sb, Te, Hg or Tl can be too wide as well as too narrow.", "With spin–orbit coupling a gap in r²SCAN+rVV10 is usually too narrow, so it needn't be nearer the real one than the gap without."], "values": {"sites": {"Al": {"Vzz_1e21_V_per_m2": 0.2, "asymmetry": 0.01, "isotope": "27Al", "quadrupole_coupling_size_MHz": 0.711, "highest_NQR_line_MHz": 0.213}, "Sb": {"Vzz_1e21_V_per_m2": 5.9, "asymmetry": 0.0, "Vzz_axis": "along c", "isotope": "121Sb", "quadrupole_coupling_size_MHz": 77.5, "highest_NQR_line_MHz": 23.2}, "P": {"Vzz_1e21_V_per_m2": -1.68, "asymmetry": 0.0}}}, "structure": {"cell": {"a": 4.101, "c": 5.823}, "sites": [["Al", "2g", 0, 0.5, 0.2778], ["Sb", "1a", 0, 0, 0], ["P", "1c", 0.5, 0.5, 0.5]], "relaxed_in": "r²SCAN+rVV10", "starting_structure": "a calculated one from the Alexandria database"}, "ground_state": {"method": "r²SCAN+rVV10", "program": "dft", "energy_above_hull_meV_per_atom": 75, "magnetic_order": "none"}, "notes_on_the_results": {"notes": ["By Löwdin's projections, Sb's p orbital along the axis of Vzz holds 1.21 electrons, and the two across it 1.25 each on average. These counts move charge from anions to cations, so they compare only between sites with like neighbours, and to about 0.03 electron. In our tests an imbalance of under 0.2 electron followed the gradient poorly."]}, "run_times": {"this_property": ["r²SCAN+rVV10 single point with electric field gradients (4 atoms, 392 k-points): 7 s on 4 vCPUs (AMD EPYC).", "r²SCAN+rVV10 single point (4 atoms, 392 k-points): 9 s on 4 vCPUs (AMD EPYC).", "Together these used 64 vCPU-seconds."]}}